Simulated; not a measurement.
{"formula": "Sr2ZnN2", "space_group": "I4/mmm", "property": "band gap under pressure", "method": {"name": "r²SCAN, from cells of slightly less and more volume with the shape and atoms relaxed, at 0 K", "program": "dft", "known_error": "In our tests of r²SCAN on nine mostly stiff crystals without moments, the gap's dE/d ln V was on average 1.0 eV from the measured one and its dE/dP 7 meV per GPa, though a soft crystal's error per GPa can be many times that."}, "notes": ["The remaining notes are on the crystal's structure and ground state.", "The gap in r²SCAN is typically 20 to 30% too narrow, by our tests."], "structure": {"cell": {"a": 3.853, "c": 12.778}, "sites": [["Sr", "4e", 0, 0, 0.3415], ["Zn", "2a", 0, 0, 0], ["N", "4e", 0, 0, 0.1424]], "relaxed_in": "r²SCAN", "starting_structure": "a measured one from the Crystallography Open Database"}, "values": {"gap_slope_with_pressure_meV_per_GPa": 15.2, "gap_slope_with_log_volume_eV": -1.09, "least_direct_gap_slope_with_log_volume_eV": -1.09, "hydrostatic_bulk_modulus_GPa": 71.6}, "ground_state": {"method": "r²SCAN", "program": "dft", "energy_above_hull_meV_per_atom": 0, "band_gap_eV": 1.14, "magnetic_order": "none"}, "notes_on_the_results": {"notes": ["With 2% less and more volume (steps of 0.02 in ln V), and the shape and atoms relaxed, the pressure changes by +1.50 and −1.37 GPa, which is a bulk modulus of 71.6 GPa. Each 1% of volume changes a by 0.39% and c by 0.22%.", "The r²SCAN gap changes by +20 meV when squeezed and by −23 meV when stretched, so dE/d ln V is −1.09 eV and dE/dP is 15.2 meV per GPa.", "The gap stays direct, so the least direct gap has nearly the same slope."]}, "run_times": {"this_property": ["r²SCAN relaxation in a fixed cell, 5 runs (5 atoms, 400 k-points): from 6 s (1 step) to 12 s (4 steps) on 4 vCPUs (AMD EPYC), summing to 52 s.", "r²SCAN single point with band energies, 3 runs (5 atoms, 100 k-points, bands at 49 k-points): 3 to 4 s each on 4 vCPUs (AMD EPYC), summing to 11 s.", "Together these used 4.2 vCPU-minutes."]}}